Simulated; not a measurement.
{"formula": "La3PbC", "space_group": "Pm-3m", "property": "optical response and colour of a metal", "method": {"name": "r²SCAN", "program": "dft", "known_error": "In our tests on 21 metals, its reflectance near 633 nm missed the measured one by 4 percentage points in the median, but by 19 to 28 in copper, TiN and AuAl₂, and in an earlier test by 38 in VN."}, "notes": ["The spectrum is that of independent particles, without local fields or spin–orbit coupling. The free electrons' damping isn't calculated, but taken as 0.1 eV. The transitions between bands are smeared by 0.1 eV, and their lifetimes, which would smooth peaks and dips, are left out.", "A reflectance is a flat surface's at normal incidence, and the colour is that of its mirror reflection in daylight. They and ε are means over polarisations. The film is free-standing and has that mean ε, and the sunlight is AM1.5G. The sphere is far smaller than the wavelength, and a value for a range is a mean over photon energy.", "r²SCAN misplaces the f levels of La, so the transitions from or to them are unreliable.", "The lowest plasmon is taken as the first energy at which ε₁ rises through zero with an ε₂ under 2, or under 5 if that zero is sharp. The strongest peak of energy loss can lie far higher. Over 8 eV ε₁ often grazes zero, so the plasmon can be many eV wide, and another zero could have counted. Its energy hasn't been tested against measurement."], "values": {"unscreened_plasma_energy_of_free_electrons_eV": 2.94, "lowest_plasmon_eV": 10.54, "interband_onset_eV": null, "reflectance_percent": {"450 nm": 45, "550 nm": 43, "633 nm": 42, "650 nm": 43}, "permittivity_at_633_nm": {"ε1": 6.3, "ε2": 13}, "interband_ε2": {"0.5 eV": 5.9, "0.75 eV": 21, "1 eV": 32, "1.25 eV": 15, "1.5 eV": 13, "2 eV": 13, "3 eV": 15, "5 eV": 8.6}, "colour_CIELAB": {"L*": 72, "a*": -3, "b*": -2, "C*": 4}, "sunlight_absorbed_by_an_opaque_piece_percent": 53, "daylight_through_a_10_nm_film_percent": 29, "absorption_of_a_small_sphere_in_water_um2_per_um3": {"400 to 700 nm": 14, "700 to 1350 nm": 6.8}, "mean_interband_ε2_from_800_to_2500_nm": 19}, "structure": {"cell": {"a": 5.24}, "sites": [["La", "3c", 0, 0.5, 0.5], ["Pb", "1a", 0, 0, 0], ["C", "1b", 0.5, 0.5, 0.5]], "relaxed_in": "r²SCAN", "starting_structure": "a calculated one from the Materials Project"}, "ground_state": {"method": "r²SCAN", "program": "dft", "energy_above_hull_meV_per_atom": 0, "magnetic_order": "none"}, "notes_on_the_results": {"notes": ["The mean ε₁ first rises through zero at 0.52 eV, but with an ε₂ of 12 that is too damped to count as a plasmon. The lowest zero that is sharp, or has little loss, is the plasmon at 10.54 eV.", "Up to 8 eV, the mean ε₂ of the transitions between bands has local peaks of 36 at 0.9 eV, 18 at 2.4 eV and 4.6 at 7.7 eV. It is already over 1 at 0.3 eV, the lowest energy that is looked at, so no onset is given. A clear window, in which it stays under 1 just above the plasmon, is looked for only where the plasmon lies under 5 eV.", "The absorption of a small sphere of it in water has no strong, clear peak between 0.5 and 5 eV, but rises to 62 μm² per μm³ by 5 eV. The sphere's plasmon needs ε₁ near −3.5 and a small ε₂."]}, "run_times": {"this_property": ["r²SCAN single point with independent-particle optics (5 atoms, 500 k-points, 76 empty bands): 2.2 min on 4 vCPUs (AMD EPYC)."]}}